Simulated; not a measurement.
{"material": "amorphous Si₇₃Ca₂₇ oxynitride with 59% N", "family": "silicate glasses and oxynitrides", "design": {"base": "Si", "second": "Ca", "second_percent": 27, "third": null, "third_percent": 0, "fourth": null, "fourth_percent": 0, "nitrogen": 59}, "nominal_atomic_percent": {"Ca": 11.56, "N": 33.74, "O": 23.45, "Si": 31.25}, "method": "One cell of this glass, which learned potentials quenched from the melt and DFT then relaxed. One cell's values scatter about the glass's. Springs kept the hot anions from pairing. So fast a quench leaves more disorder than a real glass has, and the composition may really crystallise or unmix. VASP then calculated the cells in r²SCAN+rVV10 at one k-point, without spin. A cell counts as relaxed if no force is over 0.15 eV/Å. A learned potential proposes how the ions follow a strain or a field, and directions in which it slides are pinned. That can leave one cell's modulus a fifth too high. The moduli are Voigt's averages, an upper bound. Neighbours are counted within 1.32 times the cation's usual distance to its three nearest anions, and their means are over the cations. The mean bond length averages each kind of bond's median. The formation energy is from the elements' crystals and molecules, whose runs had their own cutoff and k-meshes, with no correction. The electrons' responses are plain r²SCAN's. The spectrum is of independent electrons on a finer mesh, with the empty bands raised by HSE06's shift. Tauc's line is fitted where α is 30,000 to 200,000 per cm, and no gap is given where it ends well below the cells' lowest transitions. The index is at 633 nm, from ε∞ in a finite field, with that spectrum's dispersion.", "check_against_measurements": {"summary": "Against measurements on dense films and bulk glasses of oxides and oxynitrides, this method's mean error, and its root-mean-square error in a change, were: density 1% low and 5% (45 cases); Young's modulus 18% low and 21% (29 cases); index 1% high and 3% (34 cases); dielectric constant κ 3% low and 37% (76 cases); Tauc gap 13% low and 23% (31 cases, and 1 with no value). Over amorphous materials of all sorts, they were 1% high and 2% for 50 bond lengths, and 1% high and 13% for 53 coordination numbers. No formation energy or thermal conductivity was compared.", "properties": {"density": {"bar": "met", "least_change_taken_as_resolved": "12%"}, "Young's modulus": {"bar": "missed, with an error in a change of 21% (23% among films), against a bar of 11% and 64% for predicting no change", "least_change_taken_as_resolved": "26%"}, "refractive index": {"bar": "missed, with an error in a change of 4.1% among films, against a bar of 3.5% and 19% for predicting no change", "least_change_taken_as_resolved": "7%"}, "dielectric constant κ": {"bar": "missed, with an error in a change of 37% (45% among films), against a bar of 15% and 90% for predicting no change", "least_change_taken_as_resolved": "45%"}, "Tauc gap": {"bar": "missed, with an error in a change of 23%, against a bar of 9% and 39% for predicting no change", "least_change_taken_as_resolved": "26%"}, "mean bond length": {"bar": "missed, with an error in a change of 2.7% among films, against a bar of 2% and 22% for predicting no change", "least_change_taken_as_resolved": "4%"}, "mean coordination number": {"bar": "missed, with an error in a change of 13% (15% among films), against a bar of 10% and 69% for predicting no change", "least_change_taken_as_resolved": "17%"}}}, "atoms_in_the_cell": {"Ca": 11, "N": 34, "O": 24, "Si": 32}, "density_g_per_cm3": 2.801, "youngs_modulus_gpa": 121.322, "mean_coordination": 4.488, "mean_bond_length_angstrom": 1.969, "formation_energy_ev_per_atom": -1.928, "static_dielectric_constant": 9.07, "refractive_index": 1.854, "tauc_gap_ev": 4.537, "bulk_modulus_gpa": 86.03, "shear_modulus_gpa": 47.955, "electronic_dielectric_constant": 3.34, "hse06_gap_between_levels_at_gamma_ev": 3.324, "failures": [], "structure_from_the_learned_potential": {"cubic_cell_side_angstrom": 10.916, "positions_angstrom": {"Ca": [[6.784, 4.178, 2.374], [3.965, 0.098, 1.072], [3.717, 8.779, 5.73], [8.931, 2.07, 10.661], [1.389, 3.098, 3.235], [10.101, 5.979, 2.367], [6.656, 0.983, 5.951], [4.324, 7.955, 9.397], [9.821, 9.363, 2.396], [3.222, 5.197, 5.083], [6.236, 9.274, 3.564]], "N": [[7.507, 10.052, 7.76], [9.884, 2.051, 4.285], [10.73, 2.121, 1.703], [1.521, 3.523, 9.513], [10.199, 0.587, 8.841], [9.672, 8.887, 9.169], [3.737, 8.836, 2.295], [5.669, 1.108, 8.079], [7.697, 8.464, 0.333], [8.177, 6.457, 9.184], [1.741, 10.72, 2.282], [10.635, 10.304, 4.316], [2.595, 10.915, 5.555], [5.24, 4.237, 0.671], [7.953, 2.159, 1.954], [1.016, 7.911, 1.977], [0.747, 5.405, 0.754], [8.09, 7.734, 2.977], [5.942, 7.745, 7.646], [5.718, 1.757, 3.693], [1.462, 1.072, 10.773], [5.449, 9.875, 10.087], [0.538, 10.025, 6.88], [0.905, 2.064, 6.828], [3.042, 2.651, 4.789], [3.305, 6.053, 1.728], [2.323, 7.796, 7.811], [6.376, 10.713, 1.721], [2.68, 3.17, 1.25], [3.216, 2.261, 7.509], [8.17, 5.801, 0.974], [7.938, 0.11, 3.979], [7.759, 0.109, 10.052], [2.113, 4.857, 7.129]], "O": [[1.842, 8.78, 4.371], [7.351, 3.985, 9.991], [9.73, 6.595, 4.568], [4.399, 7.033, 4.181], [3.802, 1.829, 10.087], [5.31, 3.929, 5.409], [1.019, 5.283, 4.188], [1.397, 9.692, 9.477], [9.214, 4.098, 3.326], [7.219, 5.69, 4.645], [7.847, 8.089, 5.704], [10.498, 10.598, 0.511], [9.817, 4.334, 10.119], [5.782, 9.683, 5.744], [5.788, 7.101, 1.846], [9.351, 0.734, 6.376], [7.777, 3.303, 5.564], [0.626, 6.066, 9.086], [5.61, 5.951, 9.488], [0.353, 6.739, 6.526], [4.405, 4.146, 3.128], [6.88, 5.18, 7.218], [5.045, 3.635, 8.807], [10.092, 4.422, 5.899]], "Si": [[4.283, 7.263, 2.565], [4.473, 2.124, 8.591], [9.272, 3.465, 4.916], [1.212, 9.032, 8.017], [6.342, 10.796, 8.921], [2.374, 2.502, 10.654], [7.394, 7.21, 1.523], [10.898, 5.736, 5.336], [6.743, 4.571, 5.755], [6.795, 8.863, 6.725], [8.84, 10.331, 8.857], [6.656, 6.39, 8.274], [4.593, 2.853, 4.202], [2.09, 9.111, 2.693], [0.427, 10.897, 10.018], [9.427, 0.436, 4.717], [0.524, 4.811, 10.128], [5.712, 4.373, 10.051], [1.862, 3.307, 7.788], [0.707, 0.724, 1.378], [8.177, 7.056, 4.51], [8.418, 5.182, 10.341], [2.542, 1.59, 6.053], [10.791, 0.757, 7.208], [9.433, 2.46, 2.665], [6.802, 10.044, 0.254], [1.444, 6.28, 7.678], [1.732, 6.548, 1.382], [8.559, 7.944, 9.866], [1.155, 10.092, 5.167], [6.997, 1.004, 2.802], [3.848, 4.33, 1.544]]}}, "structure_relaxed_by_dft": {"cubic_cell_side_angstrom": 10.926, "positions_angstrom": {"Ca": [[6.792, 4.157, 2.375], [3.974, 0.074, 1.071], [3.729, 8.79, 5.719], [8.953, 2.068, 10.663], [1.401, 3.099, 3.236], [10.081, 6.007, 2.36], [6.695, 0.973, 5.965], [4.341, 7.974, 9.412], [9.807, 9.405, 2.421], [3.245, 5.198, 5.109], [6.236, 9.273, 3.567]], "N": [[7.519, 10.075, 7.761], [9.886, 2.058, 4.287], [10.752, 2.128, 1.712], [1.53, 3.533, 9.529], [10.203, 0.586, 8.847], [9.677, 8.885, 9.178], [3.738, 8.84, 2.29], [5.684, 1.128, 8.084], [7.688, 8.464, 0.326], [8.194, 6.448, 9.19], [1.745, 10.731, 2.286], [10.656, 10.33, 4.33], [2.613, 0.001, 5.548], [5.255, 4.245, 0.685], [7.972, 2.152, 1.935], [1.007, 7.926, 1.979], [0.729, 5.416, 0.763], [8.099, 7.737, 2.97], [5.967, 7.763, 7.667], [5.762, 1.788, 3.7], [1.465, 1.066, 10.776], [5.446, 9.907, 10.103], [0.55, 10.039, 6.883], [0.909, 2.052, 6.835], [3.053, 2.65, 4.792], [3.301, 6.055, 1.73], [2.314, 7.793, 7.829], [6.375, 10.718, 1.732], [2.684, 3.161, 1.253], [3.22, 2.272, 7.513], [8.175, 5.802, 0.965], [7.956, 0.1, 3.969], [7.768, 0.101, 10.068], [2.092, 4.856, 7.128]], "O": [[1.85, 8.789, 4.372], [7.353, 3.974, 9.998], [9.748, 6.616, 4.562], [4.404, 7.043, 4.188], [3.808, 1.829, 10.089], [5.319, 3.936, 5.412], [1.031, 5.293, 4.194], [1.366, 9.688, 9.49], [9.21, 4.106, 3.318], [7.239, 5.697, 4.658], [7.856, 8.104, 5.7], [10.5, 10.621, 0.522], [9.825, 4.315, 10.139], [5.79, 9.694, 5.748], [5.791, 7.101, 1.869], [9.353, 0.735, 6.379], [7.79, 3.313, 5.577], [0.601, 6.057, 9.09], [5.63, 5.967, 9.507], [0.333, 6.746, 6.546], [4.403, 4.152, 3.13], [6.875, 5.178, 7.234], [5.03, 3.657, 8.823], [10.092, 4.445, 5.898]], "Si": [[4.278, 7.264, 2.568], [4.478, 2.138, 8.593], [9.283, 3.476, 4.915], [1.193, 9.027, 8.025], [6.352, 10.821, 8.936], [2.38, 2.5, 10.66], [7.391, 7.213, 1.515], [10.912, 5.754, 5.337], [6.751, 4.578, 5.766], [6.812, 8.88, 6.734], [8.85, 10.328, 8.87], [6.68, 6.402, 8.289], [4.604, 2.854, 4.2], [2.089, 9.12, 2.691], [0.417, 10.91, 10.028], [9.437, 0.442, 4.721], [0.521, 4.811, 10.148], [5.717, 4.386, 10.066], [1.854, 3.307, 7.794], [0.717, 0.731, 1.377], [8.19, 7.069, 4.508], [8.425, 5.172, 10.344], [2.548, 1.591, 6.059], [10.797, 0.747, 7.214], [9.445, 2.461, 2.661], [6.806, 10.05, 0.259], [1.435, 6.283, 7.694], [1.721, 6.552, 1.397], [8.588, 7.927, 9.893], [1.168, 10.106, 5.171], [7.01, 1.004, 2.797], [3.847, 4.333, 1.543]]}}, "run_times": ["melt and quench on the learned potential PET-MAD-S 1.6 (with VASP's single points, to correct its pressure), 6 runs (96 to 101 atoms): 4,190 to 4,656 s each on 4 vCPUs (AMD EPYC, Intel Xeon).", "r²SCAN+rVV10 relaxation in VASP, 6 runs (96 to 101 atoms): 222 to 1,062 s each on 16 vCPUs (AMD EPYC).", "r²SCAN response to a field in VASP, 4 runs (96 to 101 atoms): 969 to 1,573 s each on 16 vCPUs (AMD EPYC, Intel Xeon).", "r²SCAN+rVV10 force constants in VASP, 4 runs (96 to 101 atoms): 539 to 729 s each on 16 vCPUs (AMD EPYC, Intel Xeon).", "r²SCAN+rVV10 elastic constants in VASP, 6 runs (96 to 101 atoms): 534 to 956 s each on 16 vCPUs (AMD EPYC, Intel Xeon).", "HSE06 levels in VASP, 4 runs (96 to 101 atoms): 89 to 185 s each on 16 vCPUs (AMD EPYC, Intel Xeon).", "r²SCAN optical spectrum in VASP, 4 runs (96 to 101 atoms): 586 to 674 s each on 16 vCPUs (AMD EPYC, Intel Xeon)."]}